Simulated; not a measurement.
{"formula": "YAgGa2Al2", "space_group": "P-3m1", "property": "Bader charges", "method": {"name": "r²SCAN, with Bader's analysis of the density", "program": "our DFT code", "known_error": "In our tests on over 100 crystals, our DFT code's and VASP's mean charges of an element differed by 0.01 e in the median, and by about 0.3 e at most, in perchlorates, where our DFT code's match a calculation with all the electrons."}, "notes": ["A Bader charge is not an oxidation state: in a salt it's usually smaller, and in an alloy it also counts how the atoms share the space.", "Our own script averages the atoms' charges, and gives any maximum of the density on a bond between two like atoms of a non-metal or metalloid to those atoms.", "Electrons between the atoms, as in an electride, count as an atom's unless the density has a maximum there."], "values": {"mean_charges_e": {"Y": 1.57, "Ag": -0.71, "Ga": -1.56, "Al": 1.13}, "mean_basin_volumes_Å3": {"Y": 16.1, "Ag": 21.1, "Ga": 25.2, "Al": 11.7}}, "structure": {"cell": {"a": 4.347, "c": 6.789}, "sites": [["Y", "1a", 0, 0, 0], ["Ag", "1b", 0, 0, 0.5], ["Ga", "2d", "1/3", "2/3", 0.241], ["Al", "2d", "1/3", "2/3", 0.6886]], "relaxed_in": "r²SCAN", "starting_structure": "a calculated one from the Alexandria database"}, "ground_state": {"method": "r²SCAN", "program": "our DFT code", "energy_above_hull_meV_per_atom": 81, "magnetic_order": "none"}, "run_times": {"this_property": ["Our DFT code, r²SCAN single point with Bader charges (6 atoms, 972 k-points): 15 s on 4 vCPUs (AMD EPYC)."]}}